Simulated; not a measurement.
{"formula": "CaNi5Al7", "space_group": "Imm2", "property": "plasma frequency and Fermi velocity", "method": {"name": "r²SCAN", "program": "The DFT code and BoltzTraP2 26.3.1", "known_error": "In our tests on 28 metals, its plasma frequencies missed the measured ones by 13% in the median and were mostly too high, most of all in the magnets Fe and FeSn, at 1.7 and 2.6 times the measured."}, "notes": ["BoltzTraP2 interpolated the bands from 1408 irreducible k-points. The sums over the Fermi surface are at 300 K, without spin–orbit coupling. The plasma frequency is Drude's, unscreened. All electrons are taken to have one mean free path λ, which isn't calculated. Correlations that make electrons heavier are left out."], "values": {"plasma_frequency_eV": 3.39, "rms_fermi_velocity_1e5_m_per_s": 3.52, "resistivity_times_mean_free_path_1e-16_ohm_m2": 16.5, "lowest_plasma_frequency_eV": 3.04, "highest_plasma_frequency_eV": 3.86, "resistivity_times_mean_free_path_along_best_axis_1e-16_ohm_m2": 14.0, "resistivity_times_mean_free_path_along_worst_axis_1e-16_ohm_m2": 20.2}, "structure": {"cell": {"a": 4.963, "b": 8.595, "c": 8.432}, "sites": [["Ca", "2a", 0, 0, 0], ["Ni", "2b", 0, 0.5, 0.273], ["Ni", "8e", 0.2473, 0.2585, 0.7529], ["Al", "2a", 0, 0, 0.3495], ["Al", "2a", 0, 0, 0.6649], ["Al", "2b", 0, 0.5, 0.7319], ["Al", "4d", 0, 0.2911, 0.493], ["Al", "4d", 0, 0.3452, 0.0203]], "relaxed_in": "r²SCAN", "starting_structure": "a calculated one from the Alexandria database"}, "ground_state": {"method": "r²SCAN", "program": "dft", "energy_above_hull_meV_per_atom": 81, "magnetic_order": "none"}, "notes_on_the_results": {"notes": ["The plasma frequency is 3.86 eV along c, 3.20 along b and 3.04 along a, with a root mean square of 3.39. On their own k-mesh, these sums have 0.49 states per eV and atom at the Fermi level.", "The resistivity times λ is 14.0 × 10⁻¹⁶ Ω m² along c, 16.5 along b and 20.2 along a, with a harmonic mean of 16.5."]}, "run_times": {"this_property": ["r²SCAN single point with band energies, 8 runs (13 atoms, 256 k-points): from 8 s (bands at 89 k-points) to 24 s (bands at 704 k-points) on 16 vCPUs (AMD EPYC), summing to 2.5 min.", "BoltzTraP2, band interpolation and Boltzmann transport, 4 runs (13 atoms): from 4 s (5 bands, 89 irreducible k-points) to 16 s (6 bands, 1,408 irreducible k-points) on 4 vCPUs (AMD EPYC), summing to 31 s.", "Together these used 41 vCPU-minutes."]}}